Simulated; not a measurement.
{"formula": "Y2Zn2InAl", "space_group": "Cm", "property": "magnetic ground state among collinear orders", "method": {"name": "r²SCAN", "program": "dft", "known_error": "On metals with no moment on V to Ni or in an f shell in our tests, it told rightly whether a magnet has a net moment or is an antiferromagnet in 4 of 7, gave moments to 7 of 18 that have no magnetic order, and made weak magnets' moments several times too large. Its competing phases and elements may have used any of our builds. Put on one zero, their energies agreed within 0.13 meV per atom in nine of ten, but about one magnetic run in fifty ended in another state."}, "notes": ["The moments are spins alone, and a site's is that within a sphere whose radius is about 0.4 of its atom's shortest bond.", "A label such as Y1 counts that element's sites, in the structure's order.", "The polarisation is averaged over about 0.1 eV.", "This is the lowest state found from seven collinear starts."], "caution": "Some of these results are doubtful; see the notes after them.", "structure": {"cell": {"a": 10.656, "b": 4.533, "c": 7.224, "beta": 132.02}, "sites": [["Y", "2a", 0, 0, 0], ["Y", "2a", 0.0109, 0, 0.5123], ["Zn", "2a", 0.3282, 0, 0.0512], ["Zn", "2a", 0.3484, 0, 0.6313], ["In", "2a", 0.6721, 0, 0.4023], ["Al", "2a", 0.6758, 0, 0.9456]], "relaxed_in": "r²SCAN", "starting_structure": "a calculated one from the Open Quantum Materials Database"}, "values": {"magnetic_order": "ferromagnetic", "kind_of_order_is_decided_in_this_method": false, "net_moment_μB_per_formula_unit": 0.26, "magnetisation_T": 0.023, "site_moments_μB": {"Y1": 0.05, "Y2": 0.06}, "spin_polarisation_at_fermi_level_percent": 23}, "ground_state": {"method": "r²SCAN", "program": "dft", "energy_above_hull_meV_per_atom": 30}, "notes_on_the_results": {"notes": ["Its moments are too faint for the states to be ranked, so the kind of order isn't decided.", "DFT often gives a metal weak moments that the real one lacks, so this one's may not be real."]}}